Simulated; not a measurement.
{"formula": "BaPtAuSb2", "space_group": "P2_1/m", "property": "optical response and colour of a metal", "method": {"name": "r²SCAN+rVV10", "program": "dft", "known_error": "In our tests on 21 metals, its reflectance near 633 nm missed the measured one by 4 percentage points in the median, but by 19 to 28 in copper, TiN and AuAl₂, and in an earlier test by 38 in VN."}, "notes": ["The spectrum is that of independent particles, without local fields or spin–orbit coupling. The free electrons' damping isn't calculated, but taken as 0.1 eV. The transitions between bands are smeared by 0.1 eV, and their lifetimes, which would smooth peaks and dips, are left out.", "A reflectance is a flat surface's at normal incidence, and the colour is that of its mirror reflection in daylight. They and ε are means over polarisations. The film is free-standing and has that mean ε, and the sunlight is AM1.5G. The sphere is far smaller than the wavelength, and a value for a range is a mean over photon energy. The dip is the lowest clear local minimum from 390 to 750 nm, and its place is only rough.", "r²SCAN+rVV10 puts the filled d bands of Au too high, so any transitions from them begin too low, in a true metal by some tenths of an eV.", "The lowest plasmon is taken as the first energy at which ε₁ rises through zero with an ε₂ under 2, or under 5 if that zero is sharp. The strongest peak of energy loss can lie far higher. Over 8 eV ε₁ often grazes zero, so the plasmon can be many eV wide, and another zero could have counted. Its energy hasn't been tested against measurement."], "values": {"unscreened_plasma_energy_of_free_electrons_eV": 3.99, "least_unscreened_plasma_energy_over_polarisations_eV": 2.88, "polarisation_of_plasmon_and_onset": "in the direction in which the crystal conducts best", "lowest_plasmon_eV": 12.17, "interband_onset_eV": null, "reflectance_percent": {"450 nm": 46, "550 nm": 43, "633 nm": 42, "650 nm": 44}, "permittivity_at_633_nm": {"ε1": 0.97, "ε2": 11}, "dip_in_reflectance": {"wavelength_nm": 610, "reflectance_percent": 41}, "interband_ε2": {"0.5 eV": 52, "0.75 eV": 39, "1 eV": 28, "1.25 eV": 18, "1.5 eV": 16, "2 eV": 11, "3 eV": 11, "5 eV": 7.4}, "colour_CIELAB": {"L*": 71, "a*": 0, "b*": -3, "C*": 3}, "sunlight_absorbed_by_an_opaque_piece_percent": 45, "daylight_through_a_10_nm_film_percent": 34, "width_of_hyperbolic_range_eV": 0.0, "absorption_of_a_small_sphere_in_water_um2_per_um3": {"400 to 700 nm": 19, "700 to 1350 nm": 7.9}, "mean_interband_ε2_from_800_to_2500_nm": 28}, "structure": {"cell": {"a": 4.83, "b": 4.82, "c": 10.712, "beta": 90.67}, "sites": [["Ba", "2e", 0.2448, 0.25, 0.2477], ["Pt", "2e", 0.2518, 0.25, 0.614], ["Au", "2e", 0.7778, 0.25, 0.0001], ["Sb", "2e", 0.2728, 0.25, 0.8622], ["Sb", "2e", 0.7493, 0.25, 0.5001]], "relaxed_in": "r²SCAN+rVV10", "starting_structure": "a calculated one, made by putting other elements into a structure from the Materials Project or the Crystallography Open Database and relaxing it with the learned potential PET-OMat"}, "ground_state": {"method": "r²SCAN+rVV10", "program": "dft", "energy_above_hull_meV_per_atom": 4, "magnetic_order": "none"}, "notes_on_the_results": {"notes": ["The free electrons' plasma energy is 3.99 eV (4.6 along b, 4.3 along a and 2.9 along c). The plasmon is given for light polarised in the direction in which the crystal conducts best. That polarisation's ε₁ first rises through zero at 1.85 eV, but with an ε₂ of 12 that is too damped to count as a plasmon. The lowest zero that is sharp, or has little loss, is the plasmon at 12.17 eV.", "For light polarised in the direction in which the crystal conducts best, the ε₂ of the transitions between bands is already over 1 at 0.3 eV, the lowest energy that is looked at, so no onset is given. A clear window, in which it stays under 1 just above the plasmon, is looked for only where the plasmon lies under 5 eV.", "At 633 nm, by axis, ε is −0.45 + 8.8i nearly perpendicular to the ab plane, 1.4 + 12i at 7° from a and 1.9 + 12i along b. Depending on the polarisation, the reflectance runs from 40 to 44%, a contrast of 4 points.", "The absorption of a small sphere of it in water has no strong, clear peak between 0.5 and 5 eV, but rises to 53 μm² per μm³ by 5 eV. The sphere's plasmon needs ε₁ near −3.5 and a small ε₂.", "From 2.37 eV to 4.18 eV, ε₁ is negative for one polarisation and positive for another, and that is the widest of several such stretches. But to count as hyperbolic it has to be larger in size than ε₂ in both, and no such range is 0.05 eV wide. Within that stretch it comes nearest at 2.76 eV, where ε is −2.3 + 12i nearly perpendicular to the bc plane and 5.8 + 12i at 6° from c."]}, "run_times": {"this_property": ["r²SCAN+rVV10 single point with independent-particle optics (10 atoms, 252 k-points, 126-point k-mesh for the optics, 168 bands, k·p interpolation between the k-points): 59 s on 16 vCPUs (AMD EPYC)."]}}